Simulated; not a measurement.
{"series": "Hf0.5Zr0.5O2 with 2n Gd on cation sites and n anion vacancies, in a cell of 32 formula units, as a (001) film at +2% strain", "what_changes": "the number n", "about": "These values are gathered from the members' own records, and the series may have further members that aren't given here. A pair of members is compared in the methods that have both. The methods disagree on it if two put it in opposite orders, each by more than any stated margin, and it's otherwise too close to tell if one is within that margin. Signs are counted likewise. A percentage is null where the mean size is within the margin. Agreement between methods doesn't show that they're right.", "quantities": [{"quantity": "the monoclinic (P2₁/c) phase's energy over that of the polar phase in the film's named orientation, in meV per formula unit", "methods_and_checks": ["DFT, from structures that the learned potential PET-MAD proposed. Each semilocal functional has its own relaxations, and any other method is a single point on those of r²SCAN+rVV10. A film is a bulk cell, strained from its own composition's stress-free polar phase. This phase takes its lowest orientation on that plane in r²SCAN+rVV10, while the polar one that it's set against isn't turned. The other methods mostly keep that orientation, which needn't be their lowest. The nearest checks against measurements follow, for r²SCAN+rVV10. The tetragonal phase's energy over the monoclinic's at 0 K, against the heats of that change in hot HfO2 and ZrO2: 28% too high on 2 values (mark 30%); the change is 98% off. This missed our marks. Whether the dopants with which one lab found a high remanent polarisation (Y, La, Sr, Ba, Nd, Sm and Er) favour polar over monoclinic HfO2, at 6.25%, more than those with a low one (Al, Ga, In, Mg, Co and Ni): 42 of 42 pairs go the right way. This met our marks. The order within either group wasn't tested. Which way HfO2's phases move with more Y, Sr, Ba, Mg or Ce, against experiment: 5 of 6 go the right way. This met our marks. The wrong one is Mg's."], "members": [{"member": "n = 0 (Hf16Zr16O64)", "r²SCAN+rVV10": -70.7, "r²SCAN": -87.9, "PBEsol": -87.8, "LDA": -76.8, "HSE06": -97.8}, {"member": "n = 1 (Hf15Zr15Gd2O63)", "r²SCAN+rVV10": -56.6, "r²SCAN": -74.2, "PBEsol": -74.1, "LDA": -62.3, "HSE06": -84.6}, {"member": "n = 2 (Hf14Zr14Gd4O62)", "note": "The polar phase isn't kept in r²SCAN.", "PBEsol": -55.0, "LDA": -43.6, "HSE06": -62.2}]}, {"quantity": "the tetragonal (P4₂/nmc) phase's energy over that of the polar phase in the film's named orientation, in meV per formula unit", "methods_and_checks": ["DFT, from structures that the learned potential PET-MAD proposed. Each semilocal functional has its own relaxations, and any other method is a single point on those of r²SCAN+rVV10. A film is a bulk cell, strained from its own composition's stress-free polar phase. This phase takes its lowest orientation on that plane in r²SCAN+rVV10, while the polar one that it's set against isn't turned. The other methods mostly keep that orientation, which needn't be their lowest. The nearest checks against measurements follow, for r²SCAN+rVV10. The tetragonal phase's energy over the monoclinic's at 0 K, against the heats of that change in hot HfO2 and ZrO2: 28% too high on 2 values (mark 30%); the change is 98% off. This missed our marks. Whether the dopants with which one lab found a high remanent polarisation (Y, La, Sr, Ba, Nd, Sm and Er) favour polar over monoclinic HfO2, at 6.25%, more than those with a low one (Al, Ga, In, Mg, Co and Ni): 42 of 42 pairs go the right way. This met our marks. The order within either group wasn't tested. Which way HfO2's phases move with more Y, Sr, Ba, Mg or Ce, against experiment: 5 of 6 go the right way. This met our marks. The wrong one is Mg's."], "members": [{"member": "n = 0 (Hf16Zr16O64)", "note": "No value, as the tetragonal phase distorted past our own limits for counting it as that phase."}, {"member": "n = 1 (Hf15Zr15Gd2O63)", "note": "Its own record lists a doubt. The cell that is listed as tetragonal is so only on average. It has distorted with the cell's own period, and only 0% of the Hf and Zr that could have eight bonds keep them. An undistorted tetragonal phase would lie higher. In r²SCAN, the tetragonal phase distorted past our own limits for counting it as that phase. In PBEsol, the tetragonal phase distorted past our own limits for counting it as that phase. In LDA, the tetragonal phase distorted past our own limits for counting it as that phase.", "r²SCAN+rVV10": -21.1, "HSE06": -48.9}, {"member": "n = 2 (Hf14Zr14Gd4O62)", "note": "The polar phase isn't kept in r²SCAN. Its own record lists a doubt. The cell that is listed as tetragonal is so only on average. It has distorted with the cell's own period, and only 24% of the Hf and Zr that could have eight bonds keep them. An undistorted tetragonal phase would lie higher.", "PBEsol": 10.7, "LDA": 3.8, "HSE06": 13.4}]}, {"quantity": "the best-oriented polar phase's energy over that of the polar phase in the film's named orientation, in meV per formula unit", "methods_and_checks": ["DFT, from structures that the learned potential PET-MAD proposed. Each semilocal functional has its own relaxations, and any other method is a single point on those of r²SCAN+rVV10. A film is a bulk cell, strained from its own composition's stress-free polar phase. This phase takes its lowest orientation on that plane in r²SCAN+rVV10, while the polar one that it's set against isn't turned. The other methods mostly keep that orientation, which needn't be their lowest. The nearest checks against measurements follow, for r²SCAN+rVV10. The tetragonal phase's energy over the monoclinic's at 0 K, against the heats of that change in hot HfO2 and ZrO2: 28% too high on 2 values (mark 30%); the change is 98% off. This missed our marks. Whether the dopants with which one lab found a high remanent polarisation (Y, La, Sr, Ba, Nd, Sm and Er) favour polar over monoclinic HfO2, at 6.25%, more than those with a low one (Al, Ga, In, Mg, Co and Ni): 42 of 42 pairs go the right way. This met our marks. The order within either group wasn't tested. Which way HfO2's phases move with more Y, Sr, Ba, Mg or Ce, against experiment: 5 of 6 go the right way. This met our marks. The wrong one is Mg's."], "members": [{"member": "n = 0 (Hf16Zr16O64)", "r²SCAN+rVV10": -12.2, "r²SCAN": -12.3, "PBEsol": -11.0, "LDA": -10.4, "HSE06": -11.6}, {"member": "n = 1 (Hf15Zr15Gd2O63)", "r²SCAN+rVV10": -14.4, "r²SCAN": -14.4, "PBEsol": -13.4, "LDA": -13.3, "HSE06": -13.2}, {"member": "n = 2 (Hf14Zr14Gd4O62)", "note": "The polar phase isn't kept in r²SCAN.", "r²SCAN+rVV10": -16.4, "PBEsol": -15.2, "LDA": -15.5, "HSE06": -14.1}], "agreement": {"margin": 2.0, "all methods": {"on_each_member's_sign": {"agree": 3, "disagree": 0}, "on_each_pair's_order": {"agree": 1, "disagree": 0, "too_close_to_tell": 2}}, "PBEsol against r²SCAN+rVV10": {"on_each_member's_sign": {"agree": 3, "disagree": 0}, "on_each_pair's_order": {"agree": 2, "disagree": 0, "too_close_to_tell": 1}, "mean_difference": 1.13, "mean_absolute_difference_as_percent_of_the_mean_size": 7.9, "mean_absolute_difference_in_changes_between_members_as_percent_of_their_mean_size": 4.8}, "LDA against r²SCAN+rVV10": {"on_each_member's_sign": {"agree": 3, "disagree": 0}, "on_each_pair's_order": {"agree": 2, "disagree": 0, "too_close_to_tell": 1}, "mean_difference": 1.27, "mean_absolute_difference_as_percent_of_the_mean_size": 8.8, "mean_absolute_difference_in_changes_between_members_as_percent_of_their_mean_size": 21.4}, "HSE06 against r²SCAN+rVV10": {"on_each_member's_sign": {"agree": 3, "disagree": 0}, "on_each_pair's_order": {"agree": 1, "disagree": 0, "too_close_to_tell": 2}, "mean_difference": 1.37, "mean_absolute_difference_as_percent_of_the_mean_size": 9.5, "mean_absolute_difference_in_changes_between_members_as_percent_of_their_mean_size": 40.5}, "r²SCAN against r²SCAN+rVV10": {"on_each_member's_sign": {"agree": 2, "disagree": 0}, "on_each_pair's_order": {"agree": 1, "disagree": 0}, "mean_difference": -0.05, "mean_absolute_difference_as_percent_of_the_mean_size": 0.4, "mean_absolute_difference_in_changes_between_members_as_percent_of_their_mean_size": 4.5}}}, {"quantity": "the polar phase's gap, in eV", "methods_and_checks": ["DFT, from structures that the learned potential PET-MAD proposed. Each semilocal functional has its own relaxations, and any other method is a single point on those of r²SCAN+rVV10. A film is a bulk cell, strained from its own composition's stress-free polar phase. The gap counts a defect's level. The nearest checks against measurements follow. The HSE06 gap, against a film of Hf0.5Zr0.5O2: 6% too high on 1 value (mark 10%). This met our marks."], "members": [{"member": "n = 0 (Hf16Zr16O64)", "r²SCAN+rVV10": 4.56, "r²SCAN": 4.59, "PBEsol": 4.03, "LDA": 4.04, "HSE06": 5.7}, {"member": "n = 1 (Hf15Zr15Gd2O63)", "r²SCAN+rVV10": 3.75, "r²SCAN": 3.83, "PBEsol": 3.37, "LDA": 3.32, "HSE06": 4.85}, {"member": "n = 2 (Hf14Zr14Gd4O62)", "note": "The polar phase isn't kept in r²SCAN.", "r²SCAN+rVV10": 4.09, "PBEsol": 3.68, "LDA": 3.64, "HSE06": 5.22}], "agreement": {"margin": 0.03, "all methods": {"on_each_member's_sign": {"agree": 3, "disagree": 0}, "on_each_pair's_order": {"agree": 3, "disagree": 0}}, "PBEsol against r²SCAN+rVV10": {"on_each_member's_sign": {"agree": 3, "disagree": 0}, "on_each_pair's_order": {"agree": 3, "disagree": 0}, "mean_difference": -0.44, "mean_absolute_difference_as_percent_of_the_mean_size": 10.6, "mean_absolute_difference_in_changes_between_members_as_percent_of_their_mean_size": 18.5}, "LDA against r²SCAN+rVV10": {"on_each_member's_sign": {"agree": 3, "disagree": 0}, "on_each_pair's_order": {"agree": 3, "disagree": 0}, "mean_difference": -0.467, "mean_absolute_difference_as_percent_of_the_mean_size": 11.3, "mean_absolute_difference_in_changes_between_members_as_percent_of_their_mean_size": 11.1}, "HSE06 against r²SCAN+rVV10": {"on_each_member's_sign": {"agree": 3, "disagree": 0}, "on_each_pair's_order": {"agree": 3, "disagree": 0}, "mean_difference": 1.12, "mean_absolute_difference_as_percent_of_the_mean_size": 27.2, "mean_absolute_difference_in_changes_between_members_as_percent_of_their_mean_size": 4.9}, "r²SCAN against r²SCAN+rVV10": {"on_each_member's_sign": {"agree": 2, "disagree": 0}, "on_each_pair's_order": {"agree": 1, "disagree": 0}, "mean_difference": 0.055, "mean_absolute_difference_as_percent_of_the_mean_size": 1.3, "mean_absolute_difference_in_changes_between_members_as_percent_of_their_mean_size": 6.2}}}, {"quantity": "the barrier to uniform reversal by the tetragonal structure, in meV per formula unit", "methods_and_checks": ["DFT, from structures that the learned potential PET-MAD proposed. Each semilocal functional has its own relaxations, and any other method is a single point on those of r²SCAN+rVV10. A film is a bulk cell, strained from its own composition's stress-free polar phase. A barrier is its top over the starting state, so it leaves out the larger climb from any lower structure on the way. Barriers have no measured values. The nearest checks against measurements follow, for r²SCAN+rVV10. The steepest slope of a uniform reversal's energy against its polarisation, on the route where it's least, against the coercive fields along c of (111) HfO2 films with Ce, Y or Zr: 7.7 times as large on 5 values (mark 50%). This missed our marks. Films switch by nuclei and moving walls."], "members": [{"member": "n = 0 (Hf16Zr16O64)", "note": "Its own record lists a doubt. In r²SCAN the band by the tetragonal structure falls into another phase, and has its top between two forms of that, so its top (46.3 meV per formula unit) isn't counted as this route's barrier. In LDA the band by the tetragonal structure falls into another phase, and has its top between two forms of that, so its top (61.6 meV per formula unit) isn't counted as this route's barrier.", "r²SCAN+rVV10": 61.0, "PBEsol": 60.6, "HSE06": 61.8}, {"member": "n = 1 (Hf15Zr15Gd2O63)", "note": "Its own record lists a doubt. In PBEsol the band by the tetragonal structure falls into another phase, and has its top between two forms of that, so its top (39.1 meV per formula unit) isn't counted as this route's barrier.", "r²SCAN+rVV10": 46.5, "r²SCAN": 37.8, "LDA": 46.5, "HSE06": 40.6}, {"member": "n = 2 (Hf14Zr14Gd4O62)", "note": "No value, as the reversed state relaxed to a structure nearer to the tetragonal phase."}], "agreement": {"margin": 2.0, "all methods": {"on_each_member's_sign": {"agree": 2, "disagree": 0}, "on_each_pair's_order": {"agree": 1, "disagree": 0}}, "HSE06 against r²SCAN+rVV10": {"on_each_member's_sign": {"agree": 2, "disagree": 0}, "on_each_pair's_order": {"agree": 1, "disagree": 0}, "mean_difference": -2.55, "mean_absolute_difference_as_percent_of_the_mean_size": 6.2, "mean_absolute_difference_in_changes_between_members_as_percent_of_their_mean_size": 46.2}}}, {"quantity": "the barrier to uniform reversal across the cation planes, in meV per formula unit", "methods_and_checks": ["DFT, from structures that the learned potential PET-MAD proposed. Each semilocal functional has its own relaxations, and any other method is a single point on those of r²SCAN+rVV10. A film is a bulk cell, strained from its own composition's stress-free polar phase. A barrier is its top over the starting state, so it leaves out the larger climb from any lower structure on the way. Barriers have no measured values. The nearest checks against measurements follow, for r²SCAN+rVV10. The steepest slope of a uniform reversal's energy against its polarisation, on the route where it's least, against the coercive fields along c of (111) HfO2 films with Ce, Y or Zr: 7.7 times as large on 5 values (mark 50%). This missed our marks. Films switch by nuclei and moving walls."], "members": [{"member": "n = 0 (Hf16Zr16O64)", "r²SCAN+rVV10": 153.2, "r²SCAN": 173.6, "PBEsol": 155.6, "LDA": 142.1, "HSE06": 193.9}, {"member": "n = 1 (Hf15Zr15Gd2O63)", "r²SCAN+rVV10": 149.4, "r²SCAN": 166.9, "PBEsol": 151.0, "LDA": 140.3, "HSE06": 185.7}, {"member": "n = 2 (Hf14Zr14Gd4O62)", "note": "The polar phase isn't kept in r²SCAN.", "r²SCAN+rVV10": 168.8, "PBEsol": 166.2, "LDA": 161.4, "HSE06": 197.0}], "agreement": {"margin": 2.0, "all methods": {"on_each_member's_sign": {"agree": 3, "disagree": 0}, "on_each_pair's_order": {"agree": 2, "disagree": 0, "too_close_to_tell": 1}}, "PBEsol against r²SCAN+rVV10": {"on_each_member's_sign": {"agree": 3, "disagree": 0}, "on_each_pair's_order": {"agree": 3, "disagree": 0}, "mean_difference": 0.467, "mean_absolute_difference_as_percent_of_the_mean_size": 1.4, "mean_absolute_difference_in_changes_between_members_as_percent_of_their_mean_size": 25.8}, "LDA against r²SCAN+rVV10": {"on_each_member's_sign": {"agree": 3, "disagree": 0}, "on_each_pair's_order": {"agree": 2, "disagree": 0, "too_close_to_tell": 1}, "mean_difference": -9.2, "mean_absolute_difference_as_percent_of_the_mean_size": 5.9, "mean_absolute_difference_in_changes_between_members_as_percent_of_their_mean_size": 19.1}, "HSE06 against r²SCAN+rVV10": {"on_each_member's_sign": {"agree": 3, "disagree": 0}, "on_each_pair's_order": {"agree": 3, "disagree": 0}, "mean_difference": 35.1, "mean_absolute_difference_as_percent_of_the_mean_size": 22.3, "mean_absolute_difference_in_changes_between_members_as_percent_of_their_mean_size": 64.4}, "r²SCAN against r²SCAN+rVV10": {"on_each_member's_sign": {"agree": 2, "disagree": 0}, "on_each_pair's_order": {"agree": 1, "disagree": 0}, "mean_difference": 19.0, "mean_absolute_difference_as_percent_of_the_mean_size": 12.5, "mean_absolute_difference_in_changes_between_members_as_percent_of_their_mean_size": 76.3}}}, {"quantity": "the barrier on the lowest free path found, in meV per formula unit", "methods_and_checks": ["DFT, from structures that the learned potential PET-MAD proposed. Each semilocal functional has its own relaxations, and any other method is a single point on those of r²SCAN+rVV10. A film is a bulk cell, strained from its own composition's stress-free polar phase. A barrier is its top over the starting state, so it leaves out the larger climb from any lower structure on the way. On a free path the rows of atoms needn't reverse in step, so its barrier depends on the cell's size. The main method is r²SCAN+rVV10. The other methods have only the saddle that is highest in the main one. Barriers have no measured values. The nearest checks against measurements follow, for r²SCAN+rVV10. The steepest slope of a uniform reversal's energy against its polarisation, on the route where it's least, against the coercive fields along c of (111) HfO2 films with Ce, Y or Zr: 7.7 times as large on 5 values (mark 50%). This missed our marks. Films switch by nuclei and moving walls."], "members": [{"member": "n = 0 (Hf16Zr16O64)", "note": "Its rows are in step at its top. Its own record lists a doubt. In PET-MAD the free path passes through a structure 68 meV per formula unit below both polar states. The barrier that is given counts from the start, and the climb out of that structure is larger. On the free path HSE06 has only a point at the r²SCAN+rVV10 top, and is much lower there. Its own top may lie elsewhere on that path and be higher.", "r²SCAN+rVV10": 19.9, "r²SCAN": 12.5, "PBEsol": 17.5, "LDA": 27.0, "HSE06": 10.0}, {"member": "n = 1 (Hf15Zr15Gd2O63)", "note": "Its rows are in step at its top. Its own record lists a doubt. In PET-MAD the free path passes through a structure 59 meV per formula unit below both polar states. The barrier that is given counts from the start, and the climb out of that structure is larger. The structure found as the free path's top lies no higher than an end of its path in HSE06 (6.1 meV per formula unit), so it's no top there, and isn't given as a barrier. ", "r²SCAN": 8.5, "PBEsol": 10.8, "LDA": 16.1}, {"member": "n = 2 (Hf14Zr14Gd4O62)", "note": "The polar phase isn't kept in r²SCAN. Not every route had a reversed state to search towards. Its own record lists a doubt. In PBEsol and LDA no saddle was found near the free path's top, so it has no value there.", "r²SCAN+rVV10": 30.0, "HSE06": 28.1}]}, {"quantity": "the polarisation that reverses by the tetragonal structure, in μC/cm²", "methods_and_checks": ["DFT, from structures that the learned potential PET-MAD proposed. Each semilocal functional has its own relaxations, and any other method is a single point on those of r²SCAN+rVV10. A film is a bulk cell, strained from its own composition's stress-free polar phase. The nearest checks against measurements follow, for r²SCAN+rVV10. The polarisation by the tetragonal route, against spontaneous ones inferred from Y-doped HfO2 films: 12% off on 3 values (mark 20%). This met our marks. That polarisation, against √3 times the remanent one of (111) HfO2 films with Ce, Y or Zr: 2.1 times as large on 5 values (mark 20%); the changes are 46% off; 2 of 2 go the right way. This missed our marks. A remanent value counts only the part of a film that is polar and switches."], "members": [{"member": "n = 0 (Hf16Zr16O64)", "r²SCAN+rVV10": 46.0, "r²SCAN": 43.3, "PBEsol": 46.9, "LDA": 50.5}, {"member": "n = 1 (Hf15Zr15Gd2O63)", "r²SCAN+rVV10": 41.6, "r²SCAN": 38.6, "PBEsol": 42.4, "LDA": 45.7}, {"member": "n = 2 (Hf14Zr14Gd4O62)", "note": "No value, as the reversed state relaxed to a structure nearer to the tetragonal phase."}], "agreement": {"margin": 0.3, "all methods": {"on_each_member's_sign": {"agree": 2, "disagree": 0}, "on_each_pair's_order": {"agree": 1, "disagree": 0}}, "r²SCAN against r²SCAN+rVV10": {"on_each_member's_sign": {"agree": 2, "disagree": 0}, "on_each_pair's_order": {"agree": 1, "disagree": 0}, "mean_difference": -2.85, "mean_absolute_difference_as_percent_of_the_mean_size": 6.5, "mean_absolute_difference_in_changes_between_members_as_percent_of_their_mean_size": 6.8}, "PBEsol against r²SCAN+rVV10": {"on_each_member's_sign": {"agree": 2, "disagree": 0}, "on_each_pair's_order": {"agree": 1, "disagree": 0}, "mean_difference": 0.85, "mean_absolute_difference_as_percent_of_the_mean_size": 1.9, "mean_absolute_difference_in_changes_between_members_as_percent_of_their_mean_size": 2.3}, "LDA against r²SCAN+rVV10": {"on_each_member's_sign": {"agree": 2, "disagree": 0}, "on_each_pair's_order": {"agree": 1, "disagree": 0}, "mean_difference": 4.3, "mean_absolute_difference_as_percent_of_the_mean_size": 9.8, "mean_absolute_difference_in_changes_between_members_as_percent_of_their_mean_size": 9.1}}}, {"quantity": "the polarisation that reverses across the cation planes, in μC/cm²", "methods_and_checks": ["DFT, from structures that the learned potential PET-MAD proposed. Each semilocal functional has its own relaxations, and any other method is a single point on those of r²SCAN+rVV10. A film is a bulk cell, strained from its own composition's stress-free polar phase. The nearest checks against measurements follow, for r²SCAN+rVV10. The polarisation by the tetragonal route, against spontaneous ones inferred from Y-doped HfO2 films: 12% off on 3 values (mark 20%). This met our marks. That polarisation, against √3 times the remanent one of (111) HfO2 films with Ce, Y or Zr: 2.1 times as large on 5 values (mark 20%); the changes are 46% off; 2 of 2 go the right way. This missed our marks. A remanent value counts only the part of a film that is polar and switches."], "members": [{"member": "n = 0 (Hf16Zr16O64)", "r²SCAN+rVV10": 70.4, "r²SCAN": 72.5, "PBEsol": 69.8, "LDA": 68.1}, {"member": "n = 1 (Hf15Zr15Gd2O63)", "r²SCAN+rVV10": 68.8, "r²SCAN": 71.2, "PBEsol": 68.6, "LDA": 67.0}, {"member": "n = 2 (Hf14Zr14Gd4O62)", "note": "The polar phase isn't kept in r²SCAN.", "r²SCAN+rVV10": 69.6, "PBEsol": 69.4, "LDA": 69.1}], "agreement": {"margin": 0.3, "all methods": {"on_each_member's_sign": {"agree": 3, "disagree": 0}, "on_each_pair's_order": {"agree": 2, "disagree": 1}}, "PBEsol against r²SCAN+rVV10": {"on_each_member's_sign": {"agree": 3, "disagree": 0}, "on_each_pair's_order": {"agree": 3, "disagree": 0}, "mean_difference": -0.333, "mean_absolute_difference_as_percent_of_the_mean_size": 0.5, "mean_absolute_difference_in_changes_between_members_as_percent_of_their_mean_size": 25.0}, "LDA against r²SCAN+rVV10": {"on_each_member's_sign": {"agree": 3, "disagree": 0}, "on_each_pair's_order": {"agree": 2, "disagree": 1}, "mean_difference": -1.53, "mean_absolute_difference_as_percent_of_the_mean_size": 2.2, "mean_absolute_difference_in_changes_between_members_as_percent_of_their_mean_size": 112.5}, "r²SCAN against r²SCAN+rVV10": {"on_each_member's_sign": {"agree": 2, "disagree": 0}, "on_each_pair's_order": {"agree": 1, "disagree": 0}, "mean_difference": 2.25, "mean_absolute_difference_as_percent_of_the_mean_size": 3.2, "mean_absolute_difference_in_changes_between_members_as_percent_of_their_mean_size": 18.8}}}]}